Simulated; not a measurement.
{"material": "amorphous ZrO₂", "defect": "interstitial Au", "method": "These results are calculated by density functional theory, in the hybrid HSE06 unless a key names another functional. The film is modelled by 6 periodic cells, with no surface, which were chosen from 12 for a low energy and a wide gap. First the learned potential PET-MAD-S 1.6 quenched them from the melt at about 70 K/ps, with springs to keep hot anions from pairing. r²SCAN then aged each by keeping whichever of over 100 local disturbances lowered it, and r²SCAN+rVV10 relaxed it to zero stress. Plain r²SCAN then relaxed its atoms once more. Each site is a random hollow of a cell. The film only relaxes about the defect, and isn't melted or annealed with it, so an impurity that was there during growth may be bonded otherwise. The search can move the defect by a bond or more, and to another place at each charge. Our plane-wave PAW DFT code relaxed each charge at fixed volume and spin, first in r²SCAN (500 eV) from distorted starts and from the neighbouring charges' structures, and then in HSE06 (450 eV) from the best of those, at Γ. Spin–orbit coupling and zero-point motion are left out. Charged cells have Kumagai and Oba's correction, and vertical levels that of Gake et al., both in our own code, with the film's dielectric constants from perturbation theory in r²SCAN, at Γ in one to three of its cells.", "known_error": "In our tests, mostly on vacancies, H and main-group guests in oxides and nitrides, a site's thermodynamic level in HSE06 moved by 0.05 eV in VASP at the same structures (root mean square), by 0.2 in a cell four times as large, and by 0.2 with 60% more starts, which moved a mean of six sites by 0.1. Most hardly moved, and a few by 1 eV or more. Those starts moved HSE06's vertical levels by 0.4 eV, and formation energies in both HSE06 and r²SCAN by 0.2, apart from two sites in Si₃N₄. Where we compared them, HSE06's gaps of such cells lay from about 1.5 eV under measured ones (SiO₂ and AlN) to about 1 over (Nb₂O₅), so whether a level near an edge is in a real film's gap isn't settled.", "check_against_measurements": "In HSE06, eleven vertical levels in amorphous oxides were 0.9 eV from measured absorption, photoemission and detrapping energies (root mean square), which misses our bar of 0.6, though an absorption also has the attraction that these leave out. The error in a change was 1.2 eV, against 2.1 for predicting none. HSE06's thermodynamic levels in two silicate glasses failed against redox potentials in melts: under 80% of pairs were in order, and changes were worse than predicting none. A melt compensates each charge and these cells don't, and the errors follow the defect's charge, by about 1 eV for each unit.", "definitions": "A level is the Fermi level at which two relaxed charges are equal in energy, whatever barrier lies between them. A vertical level keeps the atoms of its first charge, and has no attraction between electron and hole. Each method's edges are its own highest filled and lowest empty levels of the same cell with nothing added. They can be tail states, and they and the film's own traps can lie on the miscoordinated atoms that a fast quench leaves. U is the level at which a charge gains an electron less that at which it loses one. It is given only at sites where every carrier is on or beside the defect, and the spin on the Au changes in both steps with no bond between anions made or broken, so its mean needn't be the difference of the mean levels. A carrier counts as spread if under about half of it lies in a sphere of 15 atoms' volume. So small a cell can't hold a shallow, hydrogen-like state. A state with no unpaired electron is spin-restricted. Each method has its own state of each charge, which is the lowest that it found, except that one with a spread carrier has to be 0.7 eV lower to count, and one with a carrier trapped elsewhere 0.5 eV. Charges that weren't tried can be lower, as the film itself can trap further carriers. A bond is any contact within 0.45 Å of the covalent radii's sum that no third atom bridges at over 80°. Formation energies have the Fermi level at the method's own valence edge, and exchange atoms with fcc Au. They leave out what the glass itself gained, where undoing the defect shows a gain. If the Au held all the change, its formal valence would be the charge. An atom's spin or share is that in its Voronoi cell.", "charges_tried": ["+3", "+2", "+1", "0", "−1"], "site": "6 of 6", "place_angstrom": [5.76, 2.26, 9.19], "the_host_cells_atoms_by_number_of_bonds_in_r2scan": {"O": {"2": 3, "3": 46, "4": 23}, "Zr": {"5": 1, "6": 15, "7": 19, "8": 1}}, "structure_before_relaxing_made_from_the_r2scan_host": {"lattice_angstrom": [[10.994, 0.081, 0.074], [0.081, 10.905, 0.126], [0.074, 0.126, 11.398]], "positions_angstrom": {"O1": [4.86, 6.27, 2.72], "O2": [1.33, 9.78, 9.16], "O3": [1.56, 4.63, 2.19], "O4": [8.63, 9.08, 5.44], "O5": [1.15, 8.59, 0.86], "O6": [3.17, 3.55, 7.18], "O7": [1.29, 1.63, 1.76], "O8": [3.25, 0.79, 4.55], "O9": [8.78, 1.88, 11.35], "O10": [1.94, 6.89, 8.3], "O11": [4.23, 0.2, 7.14], "O12": [4.74, 4.0, 4.58], "O13": [1.36, 8.25, 5.72], "O14": [10.68, 7.02, 3.38], "O15": [9.12, 9.49, 0.29], "O16": [6.85, 5.17, 5.95], "O17": [9.93, 2.84, 2.06], "O18": [4.96, 5.86, 8.53], "O19": [7.55, 9.6, 9.31], "O20": [2.74, 5.62, 5.71], "O21": [7.05, 10.8, 6.62], "O22": [7.15, 7.21, 10.56], "O23": [6.08, 8.7, 4.34], "O24": [2.41, 1.27, 8.63], "O25": [8.53, 10.79, 3.04], "O26": [8.61, 3.41, 7.22], "O27": [5.68, 0.13, 3.44], "O28": [7.58, 5.42, 1.07], "O29": [0.25, 1.06, 4.26], "O30": [7.29, 3.99, 10.38], "O31": [9.87, 10.48, 9.27], "O32": [3.7, 9.11, 5.3], "O33": [3.99, 8.4, 8.26], "O34": [10.1, 6.32, 1.08], "O35": [4.88, 6.81, 5.82], "O36": [9.74, 4.17, 11.08], "O37": [2.22, 6.03, 0.09], "O38": [5.79, 3.35, 7.77], "O39": [5.4, 1.76, 5.48], "O40": [8.26, 4.4, 3.23], "O41": [3.13, 10.69, 11.05], "O42": [10.56, 3.95, 4.82], "O43": [4.65, 7.76, 10.76], "O44": [3.84, 3.52, 2.21], "O45": [0.65, 4.57, 8.17], "O46": [1.56, 3.14, 10.99], "O47": [7.77, 1.54, 8.84], "O48": [0.28, 0.12, 0.01], "O49": [0.97, 2.34, 6.91], "O50": [8.19, 2.13, 5.07], "O51": [9.76, 0.25, 6.69], "O52": [10.43, 7.45, 10.1], "O53": [6.68, 10.76, 0.66], "O54": [9.17, 5.47, 8.89], "O55": [4.88, 5.27, 11.4], "O56": [10.93, 6.08, 6.26], "O57": [7.51, 7.74, 2.2], "O58": [3.2, 4.48, 9.71], "O59": [2.13, 3.36, 4.54], "O60": [9.99, 8.19, 7.39], "O61": [2.49, 6.91, 3.2], "O62": [8.65, 6.5, 4.8], "O63": [4.62, 2.54, 10.69], "O64": [10.85, 9.64, 4.29], "O65": [10.77, 2.22, 9.39], "O66": [2.59, 9.57, 2.97], "O67": [6.43, 2.47, 2.07], "O68": [5.2, 10.3, 9.78], "O69": [3.85, 0.82, 1.68], "O70": [1.78, 10.8, 6.7], "O71": [5.13, 8.7, 1.71], "O72": [6.96, 8.06, 7.41], "Zr73": [1.81, 3.17, 8.94], "Zr74": [4.86, 4.76, 6.45], "Zr75": [8.81, 6.31, 2.68], "Zr76": [0.59, 2.77, 3.28], "Zr77": [10.78, 2.15, 0.3], "Zr78": [8.27, 11.0, 10.63], "Zr79": [2.06, 10.68, 1.35], "Zr80": [8.59, 9.63, 7.56], "Zr81": [4.85, 0.69, 11.36], "Zr82": [5.99, 8.37, 9.26], "Zr83": [1.09, 4.3, 6.12], "Zr84": [8.92, 3.3, 9.26], "Zr85": [1.01, 6.73, 1.73], "Zr86": [5.31, 10.55, 5.5], "Zr87": [2.97, 1.64, 6.38], "Zr88": [1.74, 10.13, 4.79], "Zr89": [10.83, 6.56, 8.28], "Zr90": [9.38, 0.24, 4.6], "Zr91": [4.16, 8.17, 3.35], "Zr92": [8.58, 4.17, 5.24], "Zr93": [4.9, 2.08, 3.3], "Zr94": [6.91, 7.29, 5.61], "Zr95": [7.09, 1.93, 6.89], "Zr96": [8.93, 6.11, 10.81], "Zr97": [6.99, 9.75, 2.47], "Zr98": [0.28, 0.51, 7.99], "Zr99": [10.95, 9.33, 10.79], "Zr100": [10.35, 7.87, 5.25], "Zr101": [8.01, 3.36, 1.32], "Zr102": [3.33, 10.3, 8.94], "Zr103": [2.94, 4.11, 0.49], "Zr104": [3.01, 7.53, 6.56], "Zr105": [3.26, 4.99, 3.58], "Zr106": [5.44, 4.09, 9.67], "Zr107": [3.37, 6.56, 9.74], "Zr108": [5.81, 6.78, 0.9], "Au109": [5.76, 2.26, 9.19]}}, "gap_in_hse06_ev": 5.24, "gap_in_r2scan_ev": 4.07, "levels": [{"charges": "+3/+2", "above_valence_edge_in_hse06_ev": 2.03, "below_conduction_edge_in_hse06_ev": 3.21, "above_valence_edge_in_r2scan_ev": 1.06}, {"charges": "+2/+1", "above_valence_edge_in_hse06_ev": 1.35, "below_conduction_edge_in_hse06_ev": 3.89, "above_valence_edge_in_r2scan_ev": 0.76}, {"charges": "+1/0", "above_valence_edge_in_hse06_ev": 3.76, "below_conduction_edge_in_hse06_ev": 1.48, "above_valence_edge_in_r2scan_ev": 2.83}, {"charges": "0/−1", "above_valence_edge_in_hse06_ev": 2.99, "below_conduction_edge_in_hse06_ev": 2.25, "above_valence_edge_in_r2scan_ev": 2.18}, {"charges": "+3/+1", "above_valence_edge_in_hse06_ev": 1.69, "below_conduction_edge_in_hse06_ev": 3.55, "above_valence_edge_in_r2scan_ev": 0.91}, {"charges": "+1/−1", "above_valence_edge_in_hse06_ev": 3.38, "below_conduction_edge_in_hse06_ev": 1.86, "above_valence_edge_in_r2scan_ev": 2.5}], "vertical_levels": [{"from_charge": "+3", "to_charge": "+2", "above_valence_edge_in_hse06_ev": 3.67, "below_conduction_edge_in_hse06_ev": 1.56}, {"from_charge": "+2", "to_charge": "+3", "above_valence_edge_in_hse06_ev": 0.13, "below_conduction_edge_in_hse06_ev": 5.11}, {"from_charge": "+2", "to_charge": "+1", "above_valence_edge_in_hse06_ev": 2.57, "below_conduction_edge_in_hse06_ev": 2.67}, {"from_charge": "+1", "to_charge": "+2", "above_valence_edge_in_hse06_ev": 0.31, "below_conduction_edge_in_hse06_ev": 4.93}, {"from_charge": "0", "to_charge": "+1", "above_valence_edge_in_hse06_ev": 2.21, "below_conduction_edge_in_hse06_ev": 3.02}, {"from_charge": "0", "to_charge": "−1", "above_valence_edge_in_hse06_ev": 4.06, "below_conduction_edge_in_hse06_ev": 1.18}, {"from_charge": "−1", "to_charge": "0", "above_valence_edge_in_hse06_ev": 2.01, "below_conduction_edge_in_hse06_ev": 3.23}], "u_by_charge_in_hse06_ev": {"+2": -0.68, "+1": 2.41, "0": -0.77}, "states_in_hse06": [{"charge": "+3", "unpaired_electrons": 0, "carriers": "on or beside the defect", "lowest_of_the_charges_tried_at_fermi_levels": "below 1.69 eV", "formation_energy_in_r2scan_ev": -1.22, "correction_included_in_hse06_ev": 1.52, "bonds_of_the_added_Au": "O at 1.97, O at 1.97, O at 1.98, O at 1.99 Å", "other_minima": [{"uncorrected_energy_over_this_in_hse06_ev": 0.53, "unpaired_electrons": 0}, {"uncorrected_energy_over_this_in_hse06_ev": 0.57, "unpaired_electrons": 0}], "unpaired_electrons_tried_in_either_method": [0, 2], "starts": {"HSE06": 3, "r²SCAN": 17}, "largest_force_ev_per_angstrom": 0.023, "relaxed_positions_of_atoms_that_moved_over_0.15_angstrom": {"O4": [8.47, 8.69, 5.53], "O7": [1.4, 1.76, 1.55], "O8": [3.68, 0.9, 4.63], "O13": [1.38, 8.07, 5.73], "O17": [9.94, 2.67, 2.03], "O18": [5.09, 6.08, 8.86], "O19": [7.23, 9.63, 9.18], "O21": [7.0, 10.63, 6.54], "O24": [2.28, 1.27, 8.53], "O25": [8.67, 10.6, 3.0], "O26": [8.78, 3.39, 7.13], "O27": [5.95, 0.29, 3.56], "O29": [0.5, 0.94, 3.99], "O30": [7.27, 3.83, 10.51], "O31": [9.8, 10.39, 9.16], "O33": [4.01, 8.54, 8.42], "O35": [4.89, 6.63, 6.03], "O38": [5.84, 3.54, 8.15], "O39": [5.83, 2.2, 6.06], "O41": [3.39, 10.66, 11.2], "O42": [10.62, 3.98, 4.64], "O43": [4.75, 7.93, 10.82], "O46": [1.42, 3.33, 10.88], "O47": [7.95, 1.51, 8.75], "O49": [0.81, 2.37, 6.82], "O50": [8.46, 2.1, 4.84], "O51": [9.51, 0.29, 6.56], "O55": [4.75, 5.48, 11.58], "O56": [10.71, 5.96, 6.3], "O58": [3.2, 4.64, 9.69], "O59": [2.14, 3.21, 4.58], "O62": [8.61, 6.34, 4.71], "O63": [4.38, 2.9, 11.0], "O64": [10.77, 9.57, 4.54], "O67": [6.26, 2.32, 1.69], "O68": [5.02, 11.61, 9.68], "O69": [3.84, 0.89, 1.85], "O70": [1.63, 10.85, 6.57], "O72": [7.13, 7.74, 7.47], "Zr74": [5.03, 4.51, 6.38], "Zr76": [0.67, 2.83, 3.12], "Zr78": [8.19, 10.94, 10.52], "Zr80": [8.5, 9.43, 7.5], "Zr81": [4.98, 1.07, 11.59], "Zr82": [6.06, 7.97, 9.2], "Zr87": [2.68, 1.69, 6.22], "Zr88": [1.69, 9.89, 4.81], "Zr90": [9.61, 0.39, 4.36], "Zr95": [7.8, 1.63, 6.71], "Zr100": [10.26, 7.71, 5.29], "Zr102": [3.33, 10.4, 9.15], "Zr106": [5.43, 4.34, 9.99], "Zr107": [3.34, 6.7, 9.91], "Au109": [5.23, 1.67, 7.86]}}, {"charge": "+2", "unpaired_electrons": 1, "carriers": "on or beside the defect", "formation_energy_in_r2scan_ev": -0.16, "correction_included_in_hse06_ev": 0.93, "bonds_of_the_added_Au": "O at 2.00, O at 2.04, O at 2.27, O at 2.33 Å", "atoms_with_most_spin": [{"atom": "Au109", "spin": 0.46}, {"atom": "O47", "spin": 0.21, "from_the_added_atom_angstrom": 2.3, "bonds": "Zr at 2.18, Zr at 2.19, Au at 2.27, Zr at 2.31 Å"}, {"atom": "O11", "spin": 0.13, "from_the_added_atom_angstrom": 2.3, "bonds": "Zr at 2.12, Zr at 2.17, Zr at 2.21, Au at 2.33 Å"}], "unpaired_electrons_tried_in_either_method": [1], "starts": {"HSE06": 2, "r²SCAN": 14}, "largest_force_ev_per_angstrom": 0.045, "relaxed_positions_of_atoms_that_moved_over_0.15_angstrom": {"O4": [8.54, 8.79, 5.52], "O7": [1.35, 1.78, 1.58], "O8": [3.42, 0.82, 4.61], "O11": [4.11, 0.35, 7.14], "O18": [5.05, 6.06, 8.74], "O19": [7.38, 9.53, 9.25], "O21": [6.96, 10.59, 6.65], "O24": [2.23, 1.28, 8.61], "O25": [8.59, 10.64, 3.09], "O29": [0.46, 1.02, 4.03], "O33": [4.02, 8.56, 8.32], "O35": [4.91, 6.79, 5.99], "O38": [5.81, 3.51, 7.87], "O39": [5.83, 1.73, 5.4], "O42": [10.61, 4.03, 4.69], "O46": [1.43, 3.31, 10.9], "O49": [0.83, 2.42, 6.86], "O50": [8.48, 2.13, 4.84], "O51": [9.45, 0.35, 6.6], "O55": [4.81, 5.38, 11.49], "O60": [10.15, 8.27, 7.42], "O63": [4.44, 2.77, 10.93], "O64": [10.86, 9.62, 4.47], "O67": [6.35, 2.39, 1.9], "O68": [5.21, 10.89, 9.77], "O69": [3.8, 0.88, 1.81], "O70": [1.59, 10.88, 6.61], "O72": [7.15, 7.77, 7.47], "Zr76": [0.64, 2.86, 3.16], "Zr80": [8.54, 9.48, 7.54], "Zr81": [4.88, 0.91, 11.57], "Zr82": [6.04, 8.03, 9.18], "Zr87": [2.73, 1.7, 6.28], "Zr90": [9.6, 0.36, 4.44], "Zr95": [7.54, 1.66, 6.57], "Zr106": [5.41, 4.28, 9.81], "Zr107": [3.33, 6.66, 9.89], "Au109": [5.47, 1.62, 8.54]}}, {"charge": "+1", "unpaired_electrons": 0, "carriers": "on or beside the defect", "lowest_of_the_charges_tried_at_fermi_levels": "above 1.69 eV and below 3.38 eV", "formation_energy_in_r2scan_ev": 0.6, "correction_included_in_hse06_ev": 0.39, "bonds_of_the_added_Au": "O at 2.01, O at 2.02, Zr at 2.89 Å", "unpaired_electrons_tried_in_either_method": [0, 2], "starts": {"HSE06": 3, "r²SCAN": 14}, "largest_force_ev_per_angstrom": 0.046, "relaxed_positions_of_atoms_that_moved_over_0.15_angstrom": {"O4": [8.54, 8.8, 5.52], "O7": [1.35, 1.78, 1.6], "O11": [4.02, 0.15, 7.07], "O18": [5.09, 6.05, 8.78], "O19": [7.36, 9.55, 9.25], "O21": [6.96, 10.6, 6.66], "O24": [2.25, 1.27, 8.58], "O25": [8.58, 10.66, 3.1], "O29": [0.41, 1.03, 4.03], "O35": [4.92, 6.79, 6.03], "O38": [5.82, 3.56, 7.87], "O39": [5.72, 1.73, 5.48], "O43": [4.74, 7.88, 10.79], "O46": [1.45, 3.31, 10.91], "O47": [7.96, 1.5, 8.73], "O50": [8.4, 2.11, 4.9], "O51": [9.46, 0.33, 6.61], "O55": [4.82, 5.4, 11.49], "O60": [10.14, 8.25, 7.42], "O63": [4.43, 2.82, 11.04], "O64": [10.85, 9.62, 4.46], "O68": [5.19, 10.94, 9.76], "O69": [3.81, 0.87, 1.82], "O70": [1.52, 10.89, 6.58], "O72": [7.17, 7.77, 7.47], "Zr76": [0.63, 2.86, 3.17], "Zr80": [8.54, 9.49, 7.55], "Zr81": [4.87, 0.92, 11.55], "Zr82": [6.07, 8.01, 9.19], "Zr87": [2.76, 1.64, 6.32], "Zr90": [9.57, 0.36, 4.47], "Zr95": [7.48, 1.68, 6.67], "Zr106": [5.42, 4.25, 9.83], "Zr107": [3.37, 6.66, 9.88], "Au109": [5.32, 1.74, 8.59]}}, {"charge": "0", "unpaired_electrons": 1, "carriers": "on or beside the defect", "formation_energy_in_r2scan_ev": 3.43, "bonds_of_the_added_Au": "O at 2.28, O at 2.41, Zr at 2.74, Zr at 2.87, Zr at 2.92 Å", "atoms_with_most_spin": [{"atom": "Au109", "spin": 0.33}, {"atom": "O68", "spin": 0.15, "from_the_added_atom_angstrom": 2.3, "bonds": "Zr at 2.06, Zr at 2.11, Au at 2.28, Zr at 2.30 Å"}], "other_minima": [{"uncorrected_energy_over_this_in_hse06_ev": 0.67, "unpaired_electrons": 1, "carriers": "some trapped elsewhere in the film"}], "unpaired_electrons_tried_in_either_method": [1], "starts": {"HSE06": 2, "r²SCAN": 16}, "largest_force_ev_per_angstrom": 0.016, "relaxed_positions_of_atoms_that_moved_over_0.15_angstrom": {"O4": [8.54, 8.9, 5.5], "O19": [7.44, 9.68, 9.24], "O26": [8.7, 3.5, 7.13], "O29": [0.34, 1.06, 4.13], "O38": [5.94, 3.42, 7.68], "O46": [1.44, 3.26, 10.95], "O47": [7.96, 1.56, 8.66], "O50": [8.31, 2.19, 4.98], "O63": [4.41, 2.68, 11.07], "O68": [5.08, 10.07, 9.97], "Zr81": [4.8, 0.73, 11.51], "Zr90": [9.49, 0.36, 4.55], "Zr92": [8.67, 4.31, 5.21], "Zr95": [7.23, 1.97, 6.71], "Au109": [5.6, 1.16, 8.93]}}, {"charge": "−1", "unpaired_electrons": 0, "carriers": "on or beside the defect", "lowest_of_the_charges_tried_at_fermi_levels": "above 3.38 eV", "formation_energy_in_r2scan_ev": 5.61, "correction_included_in_hse06_ev": -0.24, "bonds_of_the_added_Au": "Zr at 2.68, Zr at 2.73, Zr at 2.89 Å", "unpaired_electrons_tried_in_either_method": [0], "starts": {"HSE06": 1, "r²SCAN": 12}, "largest_force_ev_per_angstrom": 0.032, "relaxed_positions_of_atoms_that_moved_over_0.15_angstrom": {"O4": [8.55, 8.91, 5.49], "O19": [7.4, 9.71, 9.22], "O26": [8.71, 3.52, 7.12], "O29": [0.3, 1.07, 4.12], "O38": [6.03, 3.51, 7.63], "O41": [3.05, 10.84, 11.09], "O43": [4.65, 7.59, 10.79], "O46": [1.44, 3.26, 10.95], "O47": [8.07, 1.57, 8.64], "O63": [4.4, 2.69, 11.17], "O68": [5.02, 9.93, 10.04], "Zr95": [7.22, 1.97, 6.75], "Zr106": [5.38, 3.91, 9.69], "Au109": [5.46, 1.29, 8.94]}}]}